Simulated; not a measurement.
{"material": "Two layers of WS₂, parallel, under a vertical pressure of 2 GPa", "series": ["Two layers of WS₂, parallel: the vertical pressure changes"], "method": "Plane-wave PAW DFT in VASP, with static nuclei and a dipole correction, for a free-standing stack. It's relaxed in r²SCAN+rVV10 at 380 eV and 12×12 k-points, and again in each of rev-vdW-DF2, optB86b-vdW and LDA, on that method's own lattice. The lattice is the lone layer's. HSE06-D3(BJ) gives single points on the r²SCAN+rVV10 structures, at 350 eV and 9×9 k-points. Levels are generalised Kohn–Sham ones, on the mesh and the lines of symmetry, or for HSE06 on its mesh and at the main method's edges and valleys. Spin–orbit coupling is left out unless it's named, and starts with spin were tried in r²SCAN+rVV10. Each layer's type of structure is assumed, and it may never have been made in that form. The whole upper layer is shifted along the cell's long diagonal, and at each shift only its mean place in the plane is held. Each stacking keeps its symmetry, which in the hollows is threefold. Barriers and stresses are read from a Fourier series through those energies and slopes. The pressure is a constant force on the outermost atoms, whose work the energies include. Real bilayers switch by moving their walls, so the barrier gives no coercive field. The FFT grids are set by hand, so that compared runs share them, and VASP warns wherever one is under its accurate size.", "definitions": "In the eclipsed stacking the facing anions lie over each other, and the hollow ones are a third and two thirds of the cell's long diagonal from it. A stacking's letters are its planes' sites from the bottom, with capitals for the anions and a space between layers. Two layers are parallel if the sites run the same way from the first plane of each to its second. The binding energy is against the layers alone on the same lattice, per area of one interface, and a spacing is between the facing planes of atoms. The potential's step is the electrostatic potential in the vacuum above less that below, and so is positive where the dipole points up. An electron's vacuum level is that much higher below than above. The polarisation is the dipole per area, which is ε₀ times the step. The moved electrons are those that cross the middle of a gap as the layers are put together.", "known_errors": ["Against measurements, r²SCAN+rVV10's mean absolute error, as a share of their mean, is 16% for the steps of BN's and four dichalcogenides' parallel stacks of 2 to 6 layers (chiefly Wang et al., arXiv:2108.07659, and Cao et al., arXiv:2407.20303; 14 values, mostly too low; 18% in changes between like cases, with 13 of 16 the right way; mark met); 2.8% for a BN bilayer's steps up to 1.7 GPa (arXiv:2609.30491; 5 values, mostly too high; 13% in changes between like cases, with 10 of 10 the right way; mark met); 6% for the splittings at K between the layers of WSe₂ (2 values; 36% in changes between like cases, with 1 of 1 the right way; mark met); 7% for bilayers' shear modes (10 values, mostly too low; 29% in changes between like cases, with 4 of 4 the right way; mark met); 6% for their breathing modes (7 values, mostly too low; 48% in changes between like cases, with 5 of 5 the right way; mark met); 51% for a shear wall's width in WS₂ (Weston et al., arXiv:1911.12664, who don't define it; 1 value, too high; mark missed); 0.3% for hexagonal layers' lattice constants, against their bulk crystals' (11 values, mostly too high; 2.2% in changes between like cases, with 53 of 53 the right way; mark met); 1.6% for the distances between layers' middles, against their bulk crystals' (13 values, mostly too high; 3.4% in changes between like cases, with 67 of 67 the right way; mark met). The marks are our own, and were set beforehand.", "Barriers and binding energies weren't checked against measurements. In an early sample of these bilayers, the bridge's energy differs from the RPA's by 6% (40 cases, and 30% at worst) in r²SCAN+rVV10, and by 77% (40 cases, mostly above, and 124% at worst) in HSE06-D3(BJ). Neither the RPA nor HSE06-D3(BJ) has its own spacings, on which that energy depends steeply.", "The LDA has no long-range dispersion. Its binding energies in an early sample of bilayers differ from r²SCAN+rVV10's by 34% (144 cases, mostly below, and 50% at worst).", "In an early sample, Quantum ESPRESSO differs from VASP by 7% (47 cases, mostly below, and at worst −9.9 against +1.9 mV) in the step, and 11% (56 cases, mostly below, and 18% at worst) in the bridge's energy. Each such percentage is the sum of the differences' sizes over the sum of the values'. A later case can differ by more than the sample's worst.", "A Janus layer's own step differs between the codes through Quantum ESPRESSO's potentials, which were made for PBE. In one MoSSe layer its step is 11% under VASP's with PseudoDojo's and 5% over with SG15's, while harder potentials move VASP's by under 2%.", "Band edges and gaps weren't checked against measurements. These methods' gaps, HSE06's included, are usually under a free layer's quasiparticle gap."], "layers_from_the_bottom": [{"layer": "WS₂", "structure": "trigonal prismatic (H)", "r²SCAN+rVV10": {"own_lattice_constant_A": 3.173, "strain_percent": 0.0, "size_of_its_own_step_V": 0.0}}], "symmetry": "The two hollow stackings are each other's mirror images, with the same energy and opposite dipoles. So only the first is listed, and the bridge and the eclipsed stacking have no vertical dipole.", "lattice_constant_A": {"r²SCAN+rVV10": 3.173, "rev-vdW-DF2": 3.17, "optB86b-vdW": 3.168, "LDA": 3.131}, "stackings": {"first hollow": {"sites": "AbA BcB", "spacing_A": {"r²SCAN+rVV10": 2.93, "rev-vdW-DF2": 2.854, "optB86b-vdW": 2.866, "LDA": 2.744}, "potential's_step_mV": {"r²SCAN+rVV10": -81.9, "rev-vdW-DF2": -90.2, "optB86b-vdW": -86.6, "LDA": -114.1, "HSE06-D3(BJ)": -75.4}, "upward_force_left_on_the_upper_layer_eV_per_A_per_cell": {"HSE06-D3(BJ)": -0.168}, "electrons_moved_up_1e12_per_cm2": {"r²SCAN+rVV10": [2.77]}, "rise_of_the_mean_potential_at_the_atoms_between_the_layers_mV": {"r²SCAN+rVV10": -80.7, "rev-vdW-DF2": -88.8, "rev-vdW-DF2 with spin–orbit coupling": -87.9, "optB86b-vdW": -85.1, "LDA": -111.9, "HSE06": -74.6}, "shear_mode_of_rigid_layers_per_cm": {"r²SCAN+rVV10": 21.9, "rev-vdW-DF2": 23.1, "optB86b-vdW": 22.8, "LDA": 25.8}, "breathing_mode_of_rigid_layers_per_cm": {"r²SCAN+rVV10": 39.0, "rev-vdW-DF2": 39.7, "optB86b-vdW": 39.2, "LDA": 40.9}, "gap_eV": {"r²SCAN+rVV10": 1.338, "rev-vdW-DF2": 1.275, "rev-vdW-DF2 with spin–orbit coupling": 1.132, "optB86b-vdW": 1.3, "LDA": 1.163, "HSE06": 1.728}, "valence_and_conduction_edges_against_the_vacuum_above_eV": {"r²SCAN+rVV10": [-5.43, -4.092], "rev-vdW-DF2": [-5.457, -4.181], "rev-vdW-DF2 with spin–orbit coupling": [-5.451, -4.319], "optB86b-vdW": [-5.422, -4.123], "LDA": [-5.376, -4.213], "HSE06": [-5.633, -3.905]}, "their_places": {"r²SCAN+rVV10": ["Γ, with 46% and 54% on the layers from the bottom", "K, with 100% and 0% on the layers from the bottom"], "rev-vdW-DF2 with spin–orbit coupling": ["Γ, with 46% and 54% on the layers from the bottom", "0.53 of the way from Γ to K, with 66% and 34% on the layers from the bottom"], "HSE06": ["Γ, with 46% and 54% on the layers from the bottom", "K, with 100% and 0% on the layers from the bottom"]}, "splitting_of_the_top_two_filled_levels_at_K_meV": {"r²SCAN+rVV10": 93.0, "rev-vdW-DF2": 104.0, "rev-vdW-DF2 with spin–orbit coupling": 104.0, "optB86b-vdW": 99.0, "LDA": 135.0, "HSE06": 86.0}}, "bridge": {"sites": "midway between the hollows", "energy_over_the_first_hollow_meV_per_cell": {"r²SCAN+rVV10": 24.55, "LDA": 31.5, "HSE06-D3(BJ)": 37.05}, "spacing_A": {"r²SCAN+rVV10": 3.026, "LDA": 2.869}, "upward_force_left_on_the_upper_layer_eV_per_A_per_cell": {"HSE06-D3(BJ)": -0.156}}, "eclipsed": {"sites": "AbA AbA", "energy_over_the_first_hollow_meV_per_cell": {"r²SCAN+rVV10": 126.48, "optB86b-vdW": 127.38, "LDA": 135.53, "HSE06-D3(BJ)": 184.28}, "spacing_A": {"r²SCAN+rVV10": 3.472, "rev-vdW-DF2": 3.42, "optB86b-vdW": 3.425, "LDA": 3.396}, "upward_force_left_on_the_upper_layer_eV_per_A_per_cell": {"HSE06-D3(BJ)": -0.131}}}, "sliding_between_the_hollows": {"change_in_the_step_from_the_first_to_the_second_mV": {"r²SCAN+rVV10": 163.7, "rev-vdW-DF2": 180.3, "optB86b-vdW": 173.3, "LDA": 228.2, "HSE06-D3(BJ)": 150.9}, "half_the_change_in_polarisation_pC_per_m": {"r²SCAN+rVV10": 0.725, "rev-vdW-DF2": 0.798, "optB86b-vdW": 0.767, "LDA": 1.01, "HSE06-D3(BJ)": 0.668}, "methods_agree_on_that_change's_sign": "yes", "barrier_from_the_lower_hollow_meV_per_cell": {"r²SCAN+rVV10": 24.55, "LDA": 31.5}, "barrier_from_the_lower_hollow_meV_per_A2": {"r²SCAN+rVV10": 2.815, "LDA": 3.711}, "largest_shear_stress_out_of_the_lower_hollow_MPa": {"r²SCAN+rVV10": 772.0, "optB86b-vdW": 828.0, "LDA": 1042.0}}, "lone_wall_between_opposite_domains": {"model": "These are worked out from each method's sliding curve and the layer's stiffness, by the continuum Frenkel–Kontorova model of two flat sheets that share the strain, and not from a cell with a wall in it. A shear wall runs along the slip, and a tensile one across it. The width is the slip over its steepest gradient.", "layer's_C11_and_C12_N_per_m": {"r²SCAN+rVV10": [159.1, 35.3], "rev-vdW-DF2": [150.3, 31.2], "optB86b-vdW": [151.2, 31.5], "LDA": [158.4, 32.1]}, "shear_wall's_energy_eV_per_nm": {"r²SCAN+rVV10": 1.271, "rev-vdW-DF2": 1.312, "optB86b-vdW": 1.293, "LDA": 1.464}, "shear_wall's_width_nm": {"r²SCAN+rVV10": 3.39, "rev-vdW-DF2": 3.16, "optB86b-vdW": 3.23, "LDA": 2.94}, "tensile_wall's_energy_eV_per_nm": {"r²SCAN+rVV10": 2.038, "rev-vdW-DF2": 2.084, "optB86b-vdW": 2.055, "LDA": 2.319}, "tensile_wall's_width_nm": {"r²SCAN+rVV10": 5.44, "rev-vdW-DF2": 5.03, "optB86b-vdW": 5.13, "LDA": 4.66}}, "r²SCAN+rVV10_along_the_long_diagonal": {"shift_from_the_eclipsed_stacking_A": [0.0, 0.916, 1.832, 2.29, 2.748], "energy_meV_per_cell": [126.48, 76.6, 0.0, 13.85, 24.55], "spacing_A": [3.472, 3.246, 2.93, 2.983, 3.026], "potential's_step_mV": [0.0, -14.9, -81.9, -53.4, 0.0]}, "r²SCAN+rVV10_structure_in_the_first_hollow": {"cell_A": [[2.7482, -1.5867, 0.0], [2.7482, 1.5867, 0.0], [0.0, 0.0, 24.0]], "fractional_positions": {"S": "0.0000 0.0000 0.3090; 0.0000 0.0000 0.4390; 0.3333 0.3333 0.5610; 0.3333 0.3333 0.6910", "W": "0.3333 0.3333 0.3739; 0.6667 0.6667 0.6260"}}, "run_times": ["r²SCAN+rVV10 relaxation in VASP, 5 runs (3 to 6 atoms): 40 to 248 s each on 8 vCPUs (AMD EPYC).", "r²SCAN+rVV10 relaxation in VASP, 6 runs (3 to 6 atoms): 91 to 385 s each on 16 vCPUs (AMD EPYC, Intel Xeon).", "r²SCAN+rVV10 single point and bands in VASP (6 atoms): 138 s on 16 vCPUs (AMD EPYC).", "r²SCAN+rVV10 single points in VASP (6 atoms): 670 s on 8 vCPUs (AMD EPYC).", "rev-vdW-DF2 relaxation in VASP, 9 runs (3 to 6 atoms): 31 to 577 s each on 8 vCPUs (AMD EPYC, Intel Xeon).", "rev-vdW-DF2 single point and bands in VASP (6 atoms): 96 s on 8 vCPUs (AMD EPYC).", "rev-vdW-DF2 single point and bands with spin–orbit coupling in VASP (6 atoms): 252 s on 16 vCPUs (AMD EPYC).", "rev-vdW-DF2 single points in VASP (6 atoms): 207 s on 8 vCPUs (Intel Xeon).", "optB86b-vdW relaxation in VASP, 9 runs (3 to 6 atoms): 34 to 411 s each on 8 vCPUs (AMD EPYC).", "optB86b-vdW single point and bands in VASP (6 atoms): 121 s on 8 vCPUs (AMD EPYC).", "optB86b-vdW single points in VASP (6 atoms): 342 s on 8 vCPUs (AMD EPYC).", "LDA relaxation in VASP, 9 runs (3 to 6 atoms): 21 to 335 s each on 8 vCPUs (AMD EPYC).", "LDA single point and bands in VASP (6 atoms): 131 s on 8 vCPUs (AMD EPYC).", "LDA single points in VASP (6 atoms): 96 s on 8 vCPUs (AMD EPYC).", "HSE06-D3(BJ) single point in VASP, 3 runs (6 atoms): 513 to 1,364 s each on 32 vCPUs (AMD EPYC, Intel Xeon).", "r²SCAN+rVV10 single points with spin in VASP (6 atoms): 788 s on 8 vCPUs (AMD EPYC).", "r²SCAN+rVV10 single points of the layers, together and alone, in VASP (6 atoms): 178 s on 8 vCPUs (AMD EPYC)."]}